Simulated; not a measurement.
{"formula": "NbRhIr2", "space_group": "P4/mmm", "property": "surface energy and work function", "of": {"face": "(1 1 1)", "termination": "NbRhIr2, with NbRhIr2 at 2.25 Å beneath it as cut"}, "method": {"name": "r²SCAN on a slab", "program": "dft", "known_error": "In our r²SCAN tests, work functions were 0.2 eV too low on average and up to 0.7 (37 faces of 16 crystals), and five elements' mean surface energies within 21% of measurement; compounds' are untested."}, "notes": ["The surface stress is rough: in our test on one face of a metal, it went from 0.8 to 1.9 N/m with the mesh and the thickness.", "The cut breaks 15.3 Nb–Ir (2.75 Å), 15.3 Rh–Ir (2.75 Å), 7.6 Ir–Ir (2.75 Å) and 7.6 Nb–Rh (2.75 Å) bonds per nm², for the two new faces together.", "The slab is bare and stoichiometric. A learned potential (PET-OMat) chose its cut and starting positions, from which r²SCAN relaxed it. A reconstruction may have been missed, and no other thickness was tried.", "The values leave out spin–orbit coupling."], "structure": {"cell": {"a": 3.896, "c": 3.873}, "sites": [["Nb", "1a", 0, 0, 0], ["Rh", "1c", 0.5, 0.5, 0], ["Ir", "2e", 0, 0.5, 0.5]], "relaxed_in": "r²SCAN", "starting_structure": "a calculated one from the Alexandria database", "slab": {"atoms": 28, "thickness_A": 15.7, "surface_cell": {"a": 5.49, "b": 5.49, "gamma": 60.2}}}, "values": {"surface_energy_J_per_m2": 2.72, "work_function_eV": 5.15, "tensile_surface_stress_averaged_over_directions_N_per_m": 2.7, "outer_atoms_move_out_from_slab_middle_A": {"Nb": -0.09, "Rh": -0.06, "Ir": -0.06}}, "ground_state": {"method": "r²SCAN", "program": "dft", "energy_above_hull_meV_per_atom": 3, "magnetic_order": "none"}, "run_times": {"this_property": ["The learned potential PET-OMat, first guess at the structure, which DFT may not use (4 atoms): 10 s on 4 vCPUs (AMD EPYC).", "The learned potential PET-OMat, screening and relaxations of candidate slabs, 3 runs (at most 112 atoms): from 31 s (1 face) to 56 s (13 faces) on 16 vCPUs, summing to 2.0 min.", "r²SCAN relaxation in a fixed cell, 4 runs (cell with vacuum): from 13 s (16 atoms, 100 k-points, 4 steps) to 45 s (32 atoms, 49 k-points, 6 steps) on 16 vCPUs (AMD EPYC), summing to 1.7 min.", "r²SCAN single point, 4 runs: from 12 s (8 atoms, 1,700 k-points) to 52 s (32 atoms, 100 k-points, cell with vacuum) on 16 vCPUs, summing to 2.4 min.", "r²SCAN single point, 4 runs: from 25 s (4 atoms, 3,332 k-points) to 69 s (16 atoms, 196 k-points, cell with vacuum) on 4 vCPUs (Intel Xeon), summing to 3.1 min.", "Together these used 1.9 vCPU-hours.", "These runs were for 4 cuts of its faces together."]}}